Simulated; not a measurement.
{"formula": "PrCu2Sn2", "space_group": "P4/nmm", "property": "plasma frequency and Fermi velocity", "method": {"name": "r²SCAN", "program": "Our DFT code and BoltzTraP2 26.3.1", "known_error": "In our tests on 28 metals, its plasma frequencies missed the measured ones by 13% in the median and were mostly too high, most of all in the magnets Fe and FeSn, at 1.7 and 2.6 times the measured."}, "notes": ["BoltzTraP2 interpolated the bands from 4158 irreducible k-points. The sums over the Fermi surface are at 300 K, without spin–orbit coupling. The plasma frequency is Drude's, unscreened. All electrons are taken to have one mean free path λ, which isn't calculated. Correlations that make electrons heavier are left out.", "The remaining notes are on the crystal's structure and ground state.", "Pr is calculated as trivalent, with its 4f electrons held in the core, so their moment and levels are left out. Its PAW file is pslibrary's, regenerated with an added f projector that was set by agreement with VASP.", "The ground state's values with spin–orbit coupling are our DFT code's without it, plus the changes that VASP finds in r²SCAN, since our DFT code can't add it with our PAW files that hold 4f electrons in the core."], "caution": "The crystal's structure or ground state is in some doubt; see the notes after the results.", "structure": {"origin_choice": 2, "cell": {"a": 4.466, "c": 10.568}, "sites": [["Pr", "2c", 0.25, 0.25, 0.2384], ["Cu", "2a", 0.75, 0.25, 0], ["Cu", "2c", 0.25, 0.25, 0.6348], ["Sn", "2b", 0.75, 0.25, 0.5], ["Sn", "2c", 0.25, 0.25, 0.8744]], "relaxed_in": "r²SCAN", "starting_structure": "a calculated one from the Materials Project"}, "values": {"plasma_frequency_eV": 4.5, "rms_fermi_velocity_1e5_m_per_s": 7.0, "resistivity_times_mean_free_path_1e-16_ohm_m2": 17.9, "lowest_plasma_frequency_eV": 3.7, "highest_plasma_frequency_eV": 4.86, "resistivity_times_mean_free_path_along_best_axis_1e-16_ohm_m2": 15.7, "resistivity_times_mean_free_path_along_worst_axis_1e-16_ohm_m2": 24.7}, "ground_state": {"method": "r²SCAN", "program": "our DFT code", "energy_above_hull_meV_per_atom": 0, "magnetic_order_without_4f_moments": "none"}, "notes_on_the_results": {"notes": ["The plasma frequency is 4.86 eV in the ab plane and 3.70 along c, with a root mean square of 4.50. On their own k-mesh, these sums have 0.33 states per eV and atom at the Fermi level.", "The resistivity times λ is 15.7 × 10⁻¹⁶ Ω m² in the ab plane and 24.7 along c, with a harmonic mean of 17.9.", "The remaining notes are on the crystal's structure and ground state.", "Learned potentials relaxed some other structures of this formula and put them higher, and DFT didn't calculate them, so one may still be lower."]}, "run_times": {"this_property": ["Our DFT code, r²SCAN single point with band energies (10 atoms, 256 k-points, bands at 50 k-points): 27 s on 4 vCPUs (AMD EPYC).", "Our DFT code, r²SCAN single point with band energies, 14 runs (10 atoms, 256 k-points): from 14 s (bands at 252 k-points) to 43 s (bands at 1,040 k-points) on 16 vCPUs (AMD EPYC), summing to 5.9 min.", "BoltzTraP2, band interpolation and Boltzmann transport, 5 runs (10 atoms, 4 bands): from 5 s (50 irreducible k-points) to 20 s (1,560 irreducible k-points) on 4 vCPUs (AMD EPYC), summing to 43 s.", "BoltzTraP2, band interpolation and Boltzmann transport (10 atoms, 4 bands, 4,158 irreducible k-points): 83 s on 32 vCPUs (Intel Xeon).", "Together these used 2.4 vCPU-hours."]}}